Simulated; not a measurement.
{"formula": "Ag2CdGeTeSe3", "space_group": "Cm", "property": "point defect", "of": {"defect": "Ge vacancy"}, "method": {"name": "HSE06 supercell at one k-point, with the atoms held where r²SCAN+rVV10 left them after a search in PBEsol, and corrected for its size", "program": "VASP 6.6.1, with our DFT code for the band gap and the permittivities, and pydefect 0.10.1 for the correction", "known_error": "This sort of defect wasn't checked systematically, but donors' levels deeper than 0.1 eV were 0.3 eV from measured ones on average, and anion vacancies' 0.5 eV."}, "notes": ["The remaining notes are on the crystal's structure and ground state.", "r²SCAN+rVV10 puts Cu's and Ag's filled d levels too high, so such a compound's gap is typically 0.6 to 1.1 eV too narrow, and can close."], "caution": "Some of these results are doubtful; see the notes after them.", "structure": {"cell": {"a": 8.529, "b": 8.358, "c": 7.38, "beta": 124.12}, "sites": [["Ag", "4b", 0, 0.2287, 0], ["Cd", "2a", 0.4705, 0, 0.4801], ["Ge", "2a", 0.9653, 0, 0.4816], ["Te", "2a", 0.3313, 0, 0.7476], ["Se", "2a", 0.8499, 0, 0.7087], ["Se", "4b", 0.3644, 0.2721, 0.2451]], "relaxed_in": "r²SCAN+rVV10", "starting_structure": "a calculated one from the Open Quantum Materials Database"}, "values": {"host_band_gap_eV": 0.7, "stable_charges": [2, 1, 0], "transition_levels": [{"charges": "+2/+1", "above_valence_band_eV": 0.46, "below_conduction_band_eV": 0.24}, {"charges": "+1/0", "above_valence_band_eV": 0.62, "below_conduction_band_eV": 0.07}]}, "ground_state": {"method": "r²SCAN+rVV10", "program": "our DFT code", "energy_above_hull_meV_per_atom": 40, "magnetic_order": "none"}, "notes_on_the_results": {"notes": ["Charges from +2 to −4 were calculated, in a supercell of 48 atoms whose images lie 11.2 Å apart. There, at one mean-value k-point, away from Γ, VASP relaxed 43 defect structures with PBEsol, and then, with r²SCAN+rVV10, the best at each charge that the defect held. A relaxation stops, often at its first step in the second functional, once it is predicted to gain under 4 meV more in the first or 8 meV in the second, and that gain is counted. One that runs out of steps may have up to 50 meV left. The size correction (after Kumagai and Oba) uses a static permittivity of 10.6 to 11.8 by axis, from our DFT code's perturbation theory with r²SCAN. That functional gives this crystal a direct gap of only 0.20 eV, so the permittivity is a rough one, from a coarse k-mesh that avoids the points of high symmetry.", "VASP then ran HSE06 on six of the defect's structures and on the perfect cell, with the atoms held. Those are the states that were stable in r²SCAN or might become so, and the hybrid hasn't tested any other charge. The valence-band top is the perfect cell's highest level, moved by r²SCAN's step from its k-point to the true top, and the gap of 0.7 eV is HSE06's by our DFT code. These values leave out spin–orbit coupling, which narrows the ground state's gap by 0.05 eV.", "A hybrid can put a charge's structures and spins in another order than r²SCAN+rVV10 does, and tends to favour bonds between anions. So any other one that r²SCAN+rVV10 had relaxed was to be repeated too, if by r²SCAN+rVV10's differences of energy it would come within 0.2 eV of being stable in HSE06, within 0.5 eV at a charge that HSE06 hadn't yet run, or within 0.8 eV where it has more such bonds than r²SCAN+rVV10's choice. That added three runs, at a charge of 0, −1 and −2. For the charge of 0, a state with two more such bonds lies 0.66 eV below the first one that HSE06 ran, and takes its place. r²SCAN+rVV10 had put it about as low as its own choice. For the charge of −1, a state with one more such bond lies 0.17 eV below the first one that HSE06 ran, and takes its place. r²SCAN+rVV10 had put it 0.21 eV above its own choice. For the charge of −2, a state with one more such bond and no unpaired electron lies 0.19 eV below the first one that HSE06 ran, and takes its place. r²SCAN+rVV10 had put it 0.23 eV above its own choice.", "As the Fermi level rises through the gap, the defect's charge goes from +2 to +1, then 0. (+2/+1) lies 0.46 eV above the valence-band top and 0.24 eV below the conduction-band bottom. (+1/0) lies 0.62 eV above the valence-band top and 0.07 eV below the conduction-band bottom.", "Counting from the valence-band top, the study from r²SCAN+rVV10's energies, in the same gap, has (+2/+1) at 0.28 eV; (+1/−1) at 0.47 eV. Not all of that study's levels are settled.", "At a charge of 0, one Te atom nearby moves 3.2 Å, into the empty site, and then has 3 Se at 2.65 to 2.83 Å and 1 Cd at 3.15 Å. At a charge of +1, with one unpaired electron and 74% of the atoms' spin on one Te and two Se, one Te atom nearby moves 2.8 Å, into the empty site, and then has 3 Se at 2.60 to 2.73 Å. At a charge of +2, one Te atom nearby moves 2.5 Å, into the empty site, and then has 3 Se at 2.55 to 2.57 Å.", "At a charge of 0 and −2 at least one starting structure didn't settle, or rearranged the whole cell, and is left out. At a charge of −2 or above, the vacancy's holes can bond the anions around it in many ways. So further starting structures brought those anions together, or moved one towards the empty site. The most promising new structures, if any, were also relaxed in r²SCAN+rVV10, and count where it finds them clearly lower. A still lower one isn't ruled out.", "At a charge of 0, +1 and +2 it has in effect become Te on Ge's site beside a vacancy of Te. No barrier to that change was calculated, so a plain vacancy may persist, with other levels. Only the nearest neighbours are listed, so longer bonds may be left out.", "The charge +1 is stable by only 0.08 eV, which is within this method's error, so it may not be stable at all.", "Separate calculations, on this crystal or similar ones, suggest that, at a charge of −3 or −4, the vacancy may have a lower structure than this search found, in which an atom of another element has left its own site for the empty one. So the values that this is estimated to change most aren't given, and others may be off by some tenths of an eV. The other values and notes are for the structures that were found, which may persist behind a barrier that wasn't calculated."]}, "run_times": {"this_property": ["Our DFT code, r²SCAN single point, 2 runs (8 atoms): 15 s (45 k-points) and 33 s (180 k-points) on 4 vCPUs (Intel Xeon).", "Our DFT code, r²SCAN single point with band energies (8 atoms, 96 k-points, bands at 194 k-points): 19 s on 16 vCPUs (AMD EPYC).", "Our DFT code, r²SCAN single point with band energies, 3 runs (8 atoms): from 17 s (96 k-points, bands at 5 k-points) to 20 s (100 k-points, bands at 4 k-points) on 4 vCPUs, summing to 56 s.", "Our DFT code, HSE06 single point with band energies, 2 runs (8 atoms, 75 k-points): 2.3 min (bands at 1 k-point) and 3.0 min (bands at 5 k-points) on 16 vCPUs (AMD EPYC).", "Our DFT code, HSE06 single point (8 atoms, 75 k-points): 2.0 min on 16 vCPUs (AMD EPYC).", "Our DFT code, r²SCAN DFPT permittivity and Born charges with their ground state (8 atoms, 36 k-points): 2.0 min on 16 vCPUs (AMD EPYC).", "Our DFT code, r²SCAN DFPT Γ-point phonons with their ground state (8 atoms, 36 k-points): 11 min on 16 vCPUs (AMD EPYC).", "pydefect, finite-size charge corrections, 54 runs: 2 to 3 s each on 4 vCPUs (AMD EPYC), summing to 2.0 min.", "Its runs, timed or not, include those on the perfect crystal, and the semilocal search for the defect's structures."]}}